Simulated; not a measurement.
{"formula": "Y2ZrZn", "space_group": "P4/mmm", "property": "Bader charges", "method": {"name": "r²SCAN, with Bader's analysis of the density", "program": "our DFT code", "known_error": "In our tests on over 100 crystals, our DFT code's and VASP's mean charges of an element differed by 0.01 e in the median, and by about 0.3 e at most, in perchlorates, where our DFT code's match a calculation with all the electrons."}, "notes": ["A Bader charge is not an oxidation state: in a salt it's usually smaller, and in an alloy it also counts how the atoms share the space.", "Our own script averages the atoms' charges, and gives any maximum of the density on a bond between two like atoms of a non-metal or metalloid to those atoms.", "Electrons between the atoms, as in an electride, count as an atom's unless the density has a maximum there.", "The remaining notes are on the crystal's structure and ground state.", "r²SCAN can give a metal moments that are too large, or that the real one lacks, and can choose the wrong order."], "values": {"mean_charges_e": {"Y": 1.22, "Zr": -0.98, "Zn": -1.45}, "mean_basin_volumes_Å3": {"Y": 19.2, "Zr": 34.9, "Zn": 27.9}}, "structure": {"cell": {"a": 3.463, "c": 8.43}, "sites": [["Y", "2g", 0, 0, 0.2765], ["Zr", "1c", 0.5, 0.5, 0], ["Zn", "1d", 0.5, 0.5, 0.5]], "relaxed_in": "r²SCAN", "starting_structure": "a calculated one from the Alexandria database"}, "ground_state": {"method": "r²SCAN", "program": "our DFT code", "energy_above_hull_meV_per_atom": 88, "magnetic_order": "antiferromagnetic"}, "run_times": {"this_property": ["Our DFT code, r²SCAN single point with Bader charges (8 atoms, 1,176 k-points, spin-polarised): 32 s on 16 vCPUs (AMD EPYC)."]}}